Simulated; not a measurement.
{"formula": "K2ZrF6", "space_group": "C2/c", "property": "spin–orbit splittings at the band edges", "method": {"name": "r²SCAN with spin–orbit coupling", "program": "dft", "known_error": "In our tests on 11 semiconductors with no atom heavier than tellurium, r²SCAN's split-off energies were typically 5% under the measured ones (in Carrier and Wei, arXiv:cond-mat/0403409), while its gaps are usually too narrow, and its spin splittings have had only one test against measurement (Sakano et al., arXiv:1205.3005)."}, "notes": ["The bands, and so the gap, were made self-consistent with spin–orbit coupling, with no atom moved.", "The crystal has an inversion, which with time reversal keeps every level twofold, so no band's spins are split.", "Coordinates of k are in the reciprocal axes of the conventional cell.", "The remaining notes are on the crystal's structure and ground state.", "The gap of a halide in r²SCAN is typically 25 to 35% too narrow, by our tests."], "values": {"r²SCAN_gap_without_the_coupling_eV": 6.41, "r²SCAN_gap_with_the_coupling_eV": 6.41, "valence_top_at": "near k = (0.06, 1, −0.31)", "conduction_bottom_at": "Γ", "valence_spin_splitting_meV": 0, "valence_spin_splitting_coefficient_α_eV_Å": 0, "conduction_spin_splitting_meV": 0, "conduction_spin_splitting_coefficient_α_eV_Å": 0}, "structure": {"cell": {"a": 6.554, "b": 11.377, "c": 6.937, "beta": 90.96}, "sites": [["K", "8f", 0.0235, 0.157, 0.0031], ["Zr", "4e", 0, 0.4529, 0.25], ["F", "8f", 0.039, 0.4004, 0.9546], ["F", "8f", 0.1909, 0.307, 0.2796], ["F", "8f", 0.209, 0.015, 0.2851]], "relaxed_in": "r²SCAN", "starting_structure": "a measured one from the Crystallography Open Database"}, "ground_state": {"method": "r²SCAN", "program": "dft", "energy_above_hull_meV_per_atom": 0, "magnetic_order": "none"}, "notes_on_the_results": {"notes": ["Without the coupling, neither edge is a threefold level that lies clear of the other bands, so no split-off energy is given."]}, "run_times": {"this_property": ["r²SCAN+SOC single point with band energies (18 atoms, 36 k-points, with a search for the band edges over many further k-points): 19 s on 16 vCPUs (AMD EPYC)."]}}